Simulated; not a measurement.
{"formula": "TiSiTe", "space_group": "P4/nmm", "property": "relaxed structure and formation energy", "method": {"name": "r²SCAN+rVV10", "program": "dft", "known_error": "On layered crystals in our tests, it missed measured formation enthalpies by 0.08 eV per atom and volumes by 1.9% on average. Its competing phases and elements may have used any of our builds. Put on one zero, their energies agreed within 0.13 meV per atom in nine of ten, but about one magnetic run in fifty ended in another state."}, "notes": ["A learned potential took the relaxation's first steps, and DFT finished it. No distortion of lower symmetry was looked for, except any that an order of spins or orbitals brings, so the crystal may be unstable against one.", "The values with spin–orbit coupling rest on a further run, with no atom moved. All the others leave it out.", "The hull is built from a list of measured and predicted phases of these elements, in the same method. Most of those were relaxed by a learned potential and then loosely by DFT, which in a few left the potential's cell as it was.", "In our tests the cohesive energies of 22 transition metals missed by 0.4 eV per atom on average, and a compound carries its elements' errors in proportion.", "The states at the Fermi level are averaged over about 0.1 eV.", "The formation energy is relative to ω-Ti (lower in r²SCAN+rVV10 than its usual form), diamond Si and trigonal Te.", "The TiSi₂ in the mixture lies 21 meV per atom below its usual form, which is in space group Fddd (COD 1532210).", "Our list of phases has no other structure of this formula, so none was compared."], "structure": {"origin_choice": 2, "cell": {"a": 3.541, "c": 9.628}, "sites": [["Ti", "2c", 0.25, 0.25, 0.2068], ["Si", "2a", 0.75, 0.25, 0], ["Te", "2c", 0.25, 0.25, 0.6593]], "relaxed_in": "r²SCAN+rVV10", "before_relaxation": {"source": "a calculated one from the Alexandria database", "space_group": "P4/nmm", "origin_choice": 2, "cell": {"a": 3.551, "c": 9.843}, "sites": [["Ti", "2c", 0.25, 0.25, 0.2034], ["Si", "2a", 0.75, 0.25, 0], ["Te", "2c", 0.25, 0.25, 0.664]]}}, "values": {"formation_energy_eV_per_atom": -0.696, "energy_above_hull_meV_per_atom": 7, "cohesive_energy_eV_per_atom": 4.77, "band_gap_eV": 0.0, "states_at_fermi_level_per_eV_per_atom": 0.32, "unenhanced_sommerfeld_coefficient_mJ_per_K2_per_mol_of_atoms": 0.74, "density_g_per_cm3": 5.6, "volume_Å3_per_atom": 20.12, "magnetic_order": "none", "formation_energy_with_spin_orbit_eV_per_atom": -0.693, "band_gap_with_spin_orbit_eV": 0.0, "states_at_fermi_level_with_spin_orbit_per_eV_per_atom": 0.32, "dimensions_of_bonding": 2, "is_polar": false, "nearest_neighbours_Å": {"Si–Si": 2.5, "Ti–Si": 2.66, "Ti–Te": 2.82}, "neighbours": {"Ti": "4 Si at 2.66 Å and 4 Te at 2.82 Å", "Si": "4 Si at 2.50 Å and 4 Ti at 2.66 Å", "Te": "4 Ti at 2.82 Å"}, "shortest_distances_of_other_pairs_Å": {"Ti–Ti": 3.54}, "lowest_mixture_of_other_formulas": [{"formula": "TiSi2", "space_group": "Cmcm", "share_of_atoms": 0.5, "formation_energy_eV_per_atom": -0.576, "structure_is_from": "the Materials Project"}, {"formula": "TiTe2", "space_group": "P-3m1", "share_of_atoms": 0.5, "formation_energy_eV_per_atom": -0.83, "structure_is_from": "the Materials Project"}], "energy_above_that_mixture_meV_per_atom": 7}, "notes_on_the_results": {"notes": ["Through its 4 Te, Ti shares edges with 4 Ti, and corners with 4 Ti (Ti–Te–Ti 126°). That count leaves out Si.", "The strongest bonds, judged by their lengths, form layers, and the shortest contact between those is Te–Te at 3.96 Å.", "No lower state came from starting with parallel spins."]}, "run_times": {"relaxation_and_ground_state": ["The learned potential PET-MAD, first guess at the structure, which DFT may not use (6 atoms): 14 s on 4 vCPUs (AMD EPYC).", "r²SCAN+rVV10 single point, 4 runs (6 atoms): from 6 s (256 k-points, light settings) to 11 s (100 k-points, spin-polarised) on 4 vCPUs (AMD EPYC), summing to 35 s.", "r²SCAN+rVV10 relaxation (6 atoms, 288 k-points, 7 steps): 17 s on 4 vCPUs (AMD EPYC).", "r²SCAN+rVV10 relaxation (6 atoms, 726 k-points, 6 steps): 11 s on 16 vCPUs (AMD EPYC).", "r²SCAN+rVV10 single point with band energies (6 atoms, 384 k-points, bands at 186 k-points): 7 s on 16 vCPUs (AMD EPYC).", "r²SCAN+rVV10 single point with density of states (6 atoms, 144 k-points, 1,152-point k-mesh for the density of states): 15 s on 4 vCPUs (AMD EPYC).", "r²SCAN+rVV10+SOC single point with density of states (6 atoms, 144 k-points, 1,152-point k-mesh for the density of states): 12 s on 16 vCPUs (AMD EPYC).", "Together these used 13 vCPU-minutes."]}}